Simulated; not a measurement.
{"formula": "LiNiPaS3", "space_group": "P2_1/m", "property": "effective masses", "method": {"name": "r²SCAN without spin–orbit coupling or phonons, as the bare bands' conductivity masses, averaged over each edge's carriers at 300 K", "program": "The DFT code and BoltzTraP2 26.3.1"}, "notes": ["A carrier's mass is the harmonic mean over directions.", "The distance to the next band is the least at one k-point, among the states within 0.1 eV of the edge.", "In reality an actinide's 5f bands are much changed by spin–orbit coupling and by correlation, which are left out, so the figures for any edge that is made of them are only a rough guide.", "Coordinates of k are in the reciprocal axes of the conventional cell.", "The remaining notes are on the crystal's structure and ground state.", "Few compounds of Pa have been made, so a missing competing phase is likelier than usual.", "The ground state's two gaps alone don't show whether spin–orbit coupling has inverted the bands.", "With spin–orbit coupling a gap in r²SCAN is usually too narrow, unless the bands are inverted, so it needn't be nearer the real one than the gap without."], "caution": "Some of these results are doubtful; see the notes after them.", "structure": {"cell": {"a": 7.486, "b": 3.723, "c": 7.992, "beta": 102.1}, "sites": [["Li", "2e", 0.1448, 0.25, 0.1585], ["Ni", "2e", 0.5904, 0.25, 0.586], ["Pa", "2e", 0.6778, 0.25, 0.2492], ["S", "2e", 0.0953, 0.25, 0.838], ["S", "2e", 0.2717, 0.25, 0.4872], ["S", "2e", 0.5879, 0.25, 0.8643]], "relaxed_in": "r²SCAN", "starting_structure": "a calculated one from the Alexandria database"}, "values": {"electron_mass_mₑ": 9.8, "electron_masses_by_direction_mₑ": {"along b": 7.7, "along a": 8.2, "normal to the ab plane": 18}, "electron_density_of_states_mass_mₑ": 16, "effective_density_of_conduction_states_at_300_K_per_cm3": 1.6e+21, "conduction_bottom_at": "near k = (0, 0.36, 0.43)", "distance_to_the_next_conduction_band_eV": 0.0, "hole_mass_mₑ": 1.8, "hole_masses_by_direction_mₑ": {"at 3° from the normal to the bc plane": 0.87, "along b": 2.6, "at 3° from c": 5.3}, "hole_density_of_states_mass_mₑ": 2.1, "effective_density_of_valence_states_at_300_K_per_cm3": 7.4e+19, "valence_top_at": "Γ", "distance_to_the_next_valence_band_eV": 0.0}, "ground_state": {"method": "r²SCAN", "program": "dft", "energy_above_hull_meV_per_atom": 35, "magnetic_order": "none"}, "notes_on_the_results": {"notes": ["HSE06 puts the conduction bottom at zone-boundary point k = (0, 0, 0.5), so the electrons' masses may differ from these.", "The gap of these bands, 0.20 eV, is well under HSE06's with spin–orbit coupling, 0.59, so their edges may be other states than the real ones, or have other shapes.", "The remaining notes are on the crystal's structure and ground state.", "In r²SCAN, a gap as narrow as this crystal's is often half the real one, or less."], "on_the_method": {"known_error": "We have no test on bands as narrow as its electrons', whose masses depend strongly on the functional, and whose real carriers often hop as small polarons."}}, "run_times": {"this_property": ["r²SCAN single point with band energies, 5 runs (12 atoms, 100 k-points): from 12 s (bands at 243 k-points) to 22 s (bands at 320 k-points) on 16 vCPUs (Intel Xeon), summing to 83 s.", "r²SCAN single point with band energies (12 atoms, 100 k-points, bands at 1 k-point): 16 s on 4 vCPUs (Intel Xeon).", "BoltzTraP2, band interpolation and Boltzmann transport (12 atoms, 8 bands, 578 irreducible k-points): 6 s on 4 vCPUs (Intel Xeon).", "Together these used 24 vCPU-minutes."]}}